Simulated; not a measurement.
{"formula": "Ba5Ga2Sb", "space_group": "I4/mcm", "property": "relaxed structure and formation energy", "method": {"name": "r²SCAN", "program": "dft", "known_error": "On alloys and other crystals with few anions or none in our tests, it missed measured formation enthalpies by 0.05 eV per atom and volumes by 1.5% on average. Its competing phases and elements may have used any of our builds. Put on one zero, their energies agreed within 0.13 meV per atom in nine of ten, but about one magnetic run in fifty ended in another state."}, "notes": ["A learned potential took the relaxation's first steps, and DFT finished it. No distortion of lower symmetry was looked for, except any that an order of spins or orbitals brings, so the crystal may be unstable against one.", "The values with spin–orbit coupling rest on a further run, with no atom moved and the spins started along c. All the others leave it out.", "The hull is built from a list of measured and predicted phases of these elements, in the same method. Most of those were relaxed by a learned potential and then loosely by DFT, which in a few left the potential's cell as it was.", "The states at the Fermi level are averaged over about 0.1 eV.", "A label such as Ba1 counts that element's sites, in the structure's order.", "The formation energy is relative to bcc Ba, α-Ga and rhombohedral Sb.", "Our list of phases has no other structure of this formula, so none was compared."], "caution": "Some of these results are doubtful; see the notes after them.", "values": {"formation_energy_eV_per_atom": -0.672, "energy_above_hull_meV_per_atom": 0, "cohesive_energy_eV_per_atom": 2.97, "band_gap_eV": 0.0, "states_at_fermi_level_per_eV_per_atom": 0.45, "unenhanced_sommerfeld_coefficient_mJ_per_K2_per_mol_of_atoms": 1.05, "density_g_per_cm3": 4.84, "volume_Å3_per_atom": 40.63, "magnetic_order": "ferromagnetic", "kind_of_order_is_decided_in_this_method": false, "net_moment_μB_per_formula_unit": 2.26, "formation_energy_with_spin_orbit_eV_per_atom": -0.673, "band_gap_with_spin_orbit_eV": 0.0, "states_at_fermi_level_with_spin_orbit_per_eV_per_atom": 0.44, "dimensions_of_bonding": 3, "is_polar": false, "nearest_neighbours_Å": {"Ga–Ga": 2.57, "Ba–Ga": 3.49, "Ba–Sb": 3.72}, "neighbours": {"Ba1": "4 Ga at 3.68 Å, 8 Ba at 4.03 Å and 2 Sb at 4.06 Å", "Ba2": "3 Ga (2 at 3.49 and 1 at 3.63 Å), 2 Sb at 3.72 Å and 4 Ba (1 at 3.91, 2 at 4.03 and 1 at 4.51 Å)", "Ga": "1 Ga at 2.57 Å and 8 Ba (4 at 3.49, 2 at 3.63 and 2 at 3.68 Å)", "Sb": "10 Ba (8 at 3.72 and 2 at 4.06 Å)"}, "lowest_mixture_of_other_formulas": [{"formula": "Ba4GaSb", "space_group": "Pnma", "share_of_atoms": 0.66, "formation_energy_eV_per_atom": -0.73, "structure_is_by_analogy": true}, {"formula": "Ba8Ga7", "space_group": "P2_13", "share_of_atoms": 0.3, "formation_energy_eV_per_atom": -0.468, "structure_is_from": "the Materials Project"}, {"formula": "Ba5Sb3", "space_group": "P6_3/mcm", "share_of_atoms": 0.04, "formation_energy_eV_per_atom": -1.255, "structure_is_from": "the Materials Project"}], "energy_above_that_mixture_meV_per_atom": 0}, "structure": {"cell": {"a": 8.947, "c": 16.24}, "sites": [["Ba", "4c", 0, 0, 0], ["Ba", "16l", 0.1781, 0.6781, 0.1434], ["Ga", "8h", 0.3983, 0.8983, 0], ["Sb", "4a", 0, 0, 0.25]], "relaxed_in": "r²SCAN", "before_relaxation": {"source": "a calculated one from the Alexandria database", "space_group": "I4/mcm", "cell": {"a": 8.797, "c": 16.983}, "sites": [["Ba", "4c", 0, 0, 0], ["Ba", "16l", 0.1748, 0.6748, 0.1444], ["Ga", "8h", 0.3936, 0.8936, 0], ["Sb", "4a", 0, 0, 0.25]]}}, "notes_on_the_results": {"notes": ["The relaxed crystal is itself among the listed phases, one from Alexandria.", "The magnetic order is undecided, since the lowest states are too close to rank with confidence. DFT often gives a metal weak moments that the real one lacks, so this one's may not be real."]}, "run_times": {"relaxation_and_ground_state": ["The learned potential PET-MAD, first guess at the structure, which DFT may not use (16 atoms): 16 s on 4 vCPUs (Intel Xeon).", "r²SCAN single point, 2 runs (16 atoms): 19 s (75 k-points, light settings) and 21 s (16 k-points, spin-polarised) on 4 vCPUs (AMD EPYC).", "r²SCAN single point, 7 runs (16 atoms, 75 k-points, spin-polarised, light settings): 12 to 42 s each on 16 vCPUs (AMD EPYC), summing to 3.1 min.", "r²SCAN relaxation, 4 runs (16 atoms): from 16 s (147 k-points, 3 steps) to 33 s (75 k-points, spin-polarised, 6 steps) on 16 vCPUs (AMD EPYC), summing to 88 s.", "r²SCAN single point with band energies (16 atoms, 147 k-points, bands at 61 k-points, spin-polarised): 46 s on 16 vCPUs (AMD EPYC).", "r²SCAN single point with density of states (16 atoms, 32 k-points, 256-point k-mesh for the density of states, spin-polarised): 22 s on 16 vCPUs (AMD EPYC).", "r²SCAN+SOC single point with density of states (16 atoms, 32 k-points, 256-point k-mesh for the density of states): 66 s on 16 vCPUs (AMD EPYC).", "Together these used 1.9 vCPU-hours."]}}